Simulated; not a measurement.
{"formula": "LuPt3", "space_group": "Pm-3m", "property": "relaxed structure and ground state", "method": {"name": "rev-vdW-DF2", "program": "VASP 6.6.1", "in_general": "The crystal is relaxed with density functional theory in VASP, a plane-wave PAW code, using rev-vdW-DF2, a nonlocal van der Waals functional, with spin. DFT starts from a learned potential's guess (PET-MAD or PET-OMat) where that lies near the starting structure, and from the starting structure too where the guess goes far. A few collinear magnetic orders are tried wherever a moment survives, and the relaxation keeps the starting symmetry unless such an order lowers it. All this is at 0 K, for perfectly ordered crystals, without zero-point energy, spin–orbit coupling or a Hubbard U. VASP gives the energies, forces and stresses, and our own optimiser moves the atoms and the cell, with the stress corrected for the finite cutoff."}, "values": {"volume_Å3_per_atom": 16.71, "density_g_per_cm3": 18.88, "formation_energy_eV_per_atom": -1.054, "band_gap_eV": 0.0, "magnetic_order": "none"}, "structure": {"cell": {"a": 4.059}, "sites": [["Lu", "1a", 0, 0, 0], ["Pt", "3c", 0, 0.5, 0.5]], "relaxed_in": "rev-vdW-DF2", "starting_structure": "a measured one from the Crystallography Open Database", "before_relaxation": {"space_group": "Pm-3m", "cell": {"a": 4.027}, "sites": [["Lu", "1a", 0, 0, 0], ["Pt", "3c", 0, 0.5, 0.5]]}}, "measured": ["Measured at an unlisted temperature: a = 4.027 Å (Erdmann and Keller, Journal of Solid State Chemistry 7, 40, 1973; COD 1523563). The relaxed volume is 2.4% larger."], "notes_on_the_results": {"notes": ["Relaxed LuPt₃: space group Pm-3m, 4 atoms in the primitive cell, 16.71 Å³ per atom, 18.88 g/cm³", "Neighbours: Lu has 12 Pt at 2.87 Å [cuboctahedron]. Pt has 4 Lu at 2.87 Å and 8 Pt at 2.87 Å [cuboctahedron].", "Formation energy: −1.054 eV per atom, from hcp Lu (space group P6_3/mmc) and fcc Pt (space group Fm-3m).", "Magnetism: no moments. No lower state came from starting with parallel spins.", "Band gap (rev-vdW-DF2): none, so it is a metal. The density of states at the Fermi level, averaged over about 0.1 eV, is 0.78 per eV per atom."]}, "run_times": {"this_calculation": ["VASP, rev-vdW-DF2 single point, 3 runs (4 atoms, light settings): from 19 s (500 k-points) to 30 s (5×5×5 k-mesh, spin-polarised) on 16 vCPUs (AMD EPYC), summing to 73 s.", "The learned potential PET-OMat, finite-difference Hessian to precondition DFT's relaxation, 2 runs (4 atoms): 10 s each on 4 vCPUs (AMD EPYC).", "VASP, rev-vdW-DF2 relaxation, 2 runs (4 atoms, 3 steps): 77 s (13×13×13 k-mesh) and 90 s (250 k-points) on 16 vCPUs (AMD EPYC).", "VASP, rev-vdW-DF2 single point with band energies (4 atoms, 686 k-points, bands at 78 k-points): 28 s on 16 vCPUs (AMD EPYC).", "Together these used 73 vCPU-minutes."]}}